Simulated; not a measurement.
{"formula": "Zn3O(SO4)2", "space_group": "Cmcm", "property": "large polarons", "method": {"name": "r²SCAN, by Fröhlich's model and Feynman's solution of it, from the band masses, the Born charges and the vibrations at Γ", "program": "dft", "known_error": "In our tests on six simple semiconductors and halides, the electrons' coupling lay within 20% of the value that follows from measurements in five (listed by Devreese, arXiv:cond-mat/0004497) and was half of it in CuCl (whose measured phonon we took from memory), and holes, edges of d or f bands and compounds of Pb, Bi or Po weren't tested."}, "notes": ["Masses are in electron masses, at the polar phonons' energy from each band edge, and α is the Fröhlich coupling. The model leaves out short-range forces, which can trap a carrier whatever its α.", "The remaining notes are on the crystal's structure and ground state.", "The gap in r²SCAN is typically 20 to 30% too narrow, by our tests."], "caution": "Some of these results are doubtful; see the notes after them.", "values": {"electron_frohlich_coupling": null, "electron_polaron_binding_meV": null, "electron_polaron_mass_m_e": null, "hole_frohlich_coupling": null, "hole_polaron_binding_meV": null, "hole_polaron_mass_m_e": null, "mean_longitudinal_polar_phonon_meV": null}, "structure": {"cell": {"a": 14.119, "b": 7.375, "c": 6.653}, "sites": [["Zn", "4a", 0, 0, 0], ["Zn", "8g", 0.121, 0.2591, 0.25], ["S", "8g", 0.1463, 0.6956, 0.25], ["O", "4c", 0, 0.1257, 0.25], ["O", "8g", 0.0996, 0.5176, 0.25], ["O", "8g", 0.2492, 0.6677, 0.25], ["O", "16h", 0.1158, 0.2001, 0.5702]], "relaxed_in": "r²SCAN", "starting_structure": "a calculated one from the Materials Cloud three-dimensional crystals database, as copied in the data set Massive Atomic Diversity"}, "ground_state": {"method": "r²SCAN", "program": "dft", "energy_above_hull_meV_per_atom": 7, "magnetic_order": "none"}, "notes_on_the_results": {"notes": ["A vibration at Γ is imaginary, at 39i cm⁻¹, so the crystal would distort. That vibration's kinetic energy is 99% O.", "ε∞ is 2.80. What follows is for the undistorted crystal, and leaves out any vibration that stays imaginary with the long wave's own field. By the others, 1/ε∞ − 1/ε₀, as a mean over directions, is 0.246. The longitudinal polar modes that screen most lie between 21 and 157 meV. One mean stands for them only roughly. Of all this, only ε∞ counts as a value.", "Electrons, at Γ: the conductivity mass is 0.45, and α uses ⟨√m⟩² = 0.45. Summed over the polar modes, α is 2.99, and with a mean phonon of 48 meV the length √(ħ/2mω) is 13.2 Å. The polaron is bound by 150 meV, and its mass is 0.84. None of these numbers for the electrons counts as a value, since the crystal would distort.", "Holes, at Γ: the conductivity mass is 2.2, and α uses ⟨√m⟩² = 2.3. Summed over the polar modes, α is 6.71, and with a mean phonon of 48 meV the length √(ħ/2mω) is 5.8 Å. The polaron is bound by 373 meV, and its mass is 42. By direction and band, the masses run from about 1.6 to 4.9 or more, so one mass stands for them only roughly. The polaron's binding and mass are unsure, since so strongly coupled a carrier may well trap itself and hop, which a large polaron's model doesn't describe. None of these numbers for the holes counts as a value, since the crystal would distort."]}, "run_times": {"this_property": ["r²SCAN DFPT Γ-point phonons, permittivity and Born charges with their ground state (28 atoms, 36 k-points, further k-points of its own for the field's response): 87 s on 16 vCPUs (AMD EPYC).", "r²SCAN single point with band energies (28 atoms, 36 k-points, bands at 56 k-points): 15 s on 16 vCPUs (AMD EPYC).", "Together these used 27 vCPU-minutes."]}}